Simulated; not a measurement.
{"formula": "NaVO3", "space_group": "Cc", "property": "relaxed structure and ground state", "method": {"name": "SCAN", "program": "VASP 6.6.1", "in_general": "The crystal is relaxed with density functional theory in VASP, a plane-wave PAW code, using SCAN, a meta-GGA functional, with spin. DFT starts from a learned potential's guess (PET-MAD or PET-OMat) where that lies near the starting structure, and from the starting structure too where the guess goes far. A few collinear magnetic orders are tried wherever a moment survives, and the relaxation keeps the starting symmetry unless such an order lowers it. All this is at 0 K, for perfectly ordered crystals, without zero-point energy, spin–orbit coupling, a Hubbard U or long-range dispersion forces. VASP gives the energies, forces and stresses, and our own optimiser moves the atoms and the cell, with the stress corrected for the finite cutoff.", "caveats": ["It was published in Cc, but has C2/c within 0.1 Å."]}, "structure": {"cell": {"a": 10.566, "b": 9.329, "c": 5.857, "beta": 109.74}, "sites": [["Na", "4a", -0.0015, 0.0871, 0.0003], ["Na", "4a", 0, 0.2846, 0.5], ["V", "4a", 0.2072, 0.4094, 0.9841], ["V", "4a", 0.2914, 0.0901, 0.5172], ["O", "4a", 0.1261, 0.0992, 0.415], ["O", "4a", 0.1424, 0.2491, 0.9239], ["O", "4a", 0.1464, 0.4963, 0.201], ["O", "4a", 0.3532, 0.0037, 0.3009], ["O", "4a", 0.3545, 0.2511, 0.5767], ["O", "4a", 0.3725, 0.3986, 0.0853]], "relaxed_in": "SCAN", "starting_structure": "a measured one from the Crystallography Open Database", "before_relaxation": {"space_group": "Cc", "cell": {"a": 10.494, "b": 9.434, "c": 5.863, "beta": 108.8}, "sites": [["Na", "4a", 0, 0.088, 0], ["Na", "4a", 0, 0.295, 0.5], ["V", "4a", 0.2076, 0.4102, 0.9887], ["V", "4a", 0.2925, 0.0897, 0.5109], ["O", "4a", 0.127, 0.099, 0.414], ["O", "4a", 0.143, 0.252, 0.933], ["O", "4a", 0.147, 0.494, 0.213], ["O", "4a", 0.352, 0.008, 0.292], ["O", "4a", 0.356, 0.247, 0.574], ["O", "4a", 0.373, 0.399, 0.085]]}}, "values": {"volume_Å3_per_atom": 13.59, "density_g_per_cm3": 2.98, "formation_energy_eV_per_atom": -2.535, "band_gap_eV": 3.61, "least_direct_gap_eV": 3.64, "magnetic_order": "none"}, "measured": ["Measured at an unlisted temperature: a = 10.494 Å, b = 9.434 Å, c = 5.863 Å and β = 108.80° (Ferroelectrics 9, 49, 1975; COD 1536810). The relaxed volume is 1.1% smaller. In the measured cell, the relaxed fractional coordinates put every atom within 0.10 Å of its measured place."], "notes_on_the_results": {"notes": ["Relaxed NaVO₃: space group Cc, which is within 0.1 Å of space group C2/c, 20 atoms in the primitive cell, 13.59 Å³ per atom, 2.98 g/cm³", "Neighbours: Na1 has 6 O (2 at 2.29, 3 at 2.35 and 1 at 2.36 Å) [NaO₆ octahedron, angles 84 to 98°]. Na2 has 6 O at 2.33 to 2.59 Å. V1 and V2 have 4 O at 1.63 to 1.80 Å [VO₄ tetrahedron, uneven bonds, angles 105 to 112°]. O1 and O6 have 1 V at 1.65 Å and 3 Na at 2.33 to 2.36 Å. O2 and O5 have 1 V at 1.63 Å and 2 Na at 2.29 to 2.46 Å. O3 and O4 have 2 V at 1.79 to 1.80 Å (140 to 141° apart) and 1 Na at 2.59 Å. The shortest Na–V distance is 3.16 Å, Na–Na 3.35 Å and V–V 3.38 Å.", "DFT ends in this structure both from the starting structure and from a learned potential's guess.", "Formation energy: −2.535 eV per atom, from bcc Na (space group Im-3m), bcc V (space group Im-3m, ferromagnetic in SCAN, unlike the real metal) and O₂ molecules.", "Magnetism: no moments survive from a start with parallel spins.", "Band gap (SCAN): 3.61 eV, indirect, from Γ to a point near k = (0.63, 0, −0.19). The least direct gap is 3.64 eV, at a point near k = (0.18, 0, −0.24). Here k is in the reciprocal axes of the conventional cell."]}, "run_times": {"this_calculation": ["VASP, SCAN single point, 2 runs (20 atoms, 18 k-points, spin-polarised, light settings): 12 to 18 min each on 4 vCPUs (AMD EPYC).", "The learned potential PET-OMat, finite-difference Hessian to precondition DFT's relaxation, 3 runs (20 atoms): 12 to 17 s each on 4 vCPUs (AMD EPYC), summing to 42 s.", "VASP, SCAN relaxation, 3 runs (20 atoms): from 10 min (12 k-points, 8 steps) to 26 min (18 k-points, 10 steps) on 16 vCPUs (AMD EPYC), summing to 56 min.", "VASP, SCAN single point with band energies (20 atoms, 36 k-points, bands at 155 k-points): 13 min on 16 vCPUs (Intel Xeon).", "Together these used 21 vCPU-hours."]}}